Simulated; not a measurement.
{"material": "V(110) on LiCl(001) (rock salt structure)", "family": "metal films on oxides and halides", "design": {"metal": "V(110)", "substrate": "LiCl(001)"}, "interface": "V(110) on LiCl(001) (rock salt structure)", "metal_structure": "bcc", "model": "A clean film on a clean face, at 0 K. It is strained to a common cell with at least six of its atoms to a layer, and never to a smaller one or a multiple of that, even where the two lattices match, so it usually meets the face at many different sites. The work of adhesion is the work to part them, or twice the metal's surface energy if that is less. The contact angle follows from it by the Young–Dupré equation.", "method": "r²SCAN+rVV10 with PAW at 450 eV, in the DFT code. The learned potential PET-MAD searched for the face's reconstruction and the film's placing, and DFT relaxed the lowest that it found, with the ceramic's lower half held and the film's outer layers rigid. There is no dipole correction. Each material's crystal and surface energy, and an insulator's band edges, were calculated once beforehand, and aren't among this design's timed runs.", "check_against_measurements": {"summary": "The work of adhesion was compared with published wetting, mostly read at second hand (Harding 1970, Ogino 1973, Li 1992, Gladkikh 2015, and others). Nearly all is of liquid drops, whose works were divided by 0.78, the median ratio of the liquids' measured tensions to the calculated surface energies. On 46 pairs, changes were 0.73 J/m² off, against 0.84 for predicting none, but changes of substrate alone were no better than predicting none, and Fe, Co and Ni on silica came out about 1 J/m² too low. So the least change is supported only for a change of metal. A single contact angle, fitted to all pairs, does better, at 0.60. Pairs that reacted in the laboratory were left out, though some are allowed here, such as Ti on MgO. The angle was not scored, and the height and the barrier are unchecked. Three pairs that were found later, on Y₂O₃ and BaTiO₃, were missed by 0.4 to 0.6 J/m², and leave those figures nearly as they are. Only 16 of the listed crystals were compared, so the rest are unchecked, as are films of Sb, Bi and compounds.", "properties": {"work of adhesion": {"bar": "missed, with an error in a change of 0.73 J/m² where at most 0.45 was allowed, and 73% of signs right where 80% were needed", "least_change_taken_as_resolved": "0.8 J/m²"}}, "failed": {"a work of adhesion's change between two substrates": "an error in a change of 0.68 J/m², against a bar of 0.45 and 0.60 for predicting no change"}}, "caution": "Some of these results are doubtful; see the notes after them.", "work_of_adhesion_J_per_m2": 0.44, "work_to_part_J_per_m2": 0.44, "work_to_part_before_sides_relax_J_per_m2": 0.78, "work_to_part_by_PET_MAD_J_per_m2": 0.38, "given_back_as_sides_relax_J_per_m2": {"film": 0.14, "ceramic": 0.2}, "contact_angle_degrees": 148, "metal_surface_energy_J_per_m2": 2.92, "ceramic_surface_energy_mean_of_both_faces_J_per_m2": 0.29, "first_layer_above_highest_ceramic_atom_angstrom": 2.21, "first_layer_to_nearest_ceramic_atom": {"V–Cl": {"least_angstrom": 2.67, "mean_angstrom": 2.97, "film_atoms": 10, "film_atoms_near_the_least": 7, "near_means_within_angstrom": 0.35}, "V–Li": {"least_angstrom": 2.93, "mean_angstrom": 3.07, "film_atoms": 10, "film_atoms_near_the_least": 8, "near_means_within_angstrom": 0.35}}, "in_the_top_angstrom_of_a_cell_of_the_bare_face": "1 Cl and 1 Li", "area_angstrom2": 64.5, "film_principal_strains": [0.0321, -0.0018], "angle_as_laid_between_film_shortest_in_plane_bond_and_face_shortest_repeat_degrees": 15.9, "k_mesh": [5, 2, 1], "electron_barrier_with_HSE06_edges_eV": 2.77, "ceramic_HSE06_gap_on_its_mesh_eV": 7.91, "barrier_range_over_the_middle_atoms_eV": 0.4, "barrier_definition": "The bulk's HSE06 conduction edge, lined up on the electrostatic potential at the slab's middle atoms, less the slab's r²SCAN+rVV10 Fermi level. The range is the span of those atoms' line-ups. That span is between single sites of a thin, relaxed slab, and isn't the mean's error. In 173 test designs the innermost atoms alone moved the mean by at most about 0.25 eV.", "bulk_HSE06_and_r2SCAN_edges_seconds_on_16_CPUs": 10, "crystals": ["LiCl is indexed in Fm-3m, with a = 5.080 Å, as DFT relaxed it. It started from the Crystallography Open Database's entry 1010326, which PET-MAD relaxed first."], "structure_relaxed_by_PET_MAD": {"cell_angstrom": [[3.592, 3.592, 0.0], [-7.184, 10.776, 0.0], [0.0, 0.0, 27.654]], "elements": ["Cl", "Cl", "Cl", "Cl", "Cl", "Li", "Li", "Li", "Li", "Li", "Cl", "Cl", "Cl", "Cl", "Cl", "Li", "Li", "Li", "Li", "Li", "Cl", "Cl", "Cl", "Cl", "Cl", "Li", "Li", "Li", "Li", "Li", "Cl", "Cl", "Cl", "Cl", "Cl", "Li", "Li", "Li", "Li", "Li", "V", "V", "V", "V", "V", "V", "V", "V", "V", "V", "V", "V", "V", "V", "V", "V", "V", "V", "V", "V", "V", "V", "V", "V", "V", "V", "V", "V", "V", "V", "V", "V", "V", "V", "V", "V", "V", "V", "V", "V"], "positions_angstrom": [[-1.797, 8.977, 5.5], [-5.389, 8.977, 5.5], [-5.389, 12.569, 5.5], [1.795, 5.385, 5.5], [-1.797, 5.385, 5.5], [-3.594, 7.181, 5.667], [-3.594, 10.773, 5.667], [-3.594, 14.365, 5.667], [-0.002, 3.589, 5.667], [-0.002, 7.181, 5.667], [-3.592, 7.184, 8.105], [-3.592, 10.776, 8.105], [0.0, 0.0, 8.105], [-0.0, 3.592, 8.105], [-0.0, 7.184, 8.105], [-1.796, 8.98, 8.105], [-5.388, 8.98, 8.105], [1.796, 1.796, 8.105], [1.796, 5.388, 8.105], [-1.796, 5.388, 8.105], [-1.836, 9.03, 10.872], [-5.344, 8.953, 10.877], [1.861, 1.81, 10.744], [1.797, 5.399, 10.708], [-1.855, 5.397, 10.743], [-3.591, 7.2, 10.494], [-3.591, 10.784, 10.497], [0.002, 0.059, 10.563], [-0.001, 3.607, 10.536], [-0.005, 7.155, 10.566], [-3.58, 7.231, 13.828], [-3.564, 10.788, 13.826], [3.639, 3.776, 13.152], [0.011, 3.612, 13.489], [-0.034, 7.049, 13.146], [-1.507, 8.872, 13.308], [-5.663, 9.148, 13.309], [1.78, 1.911, 13.24], [1.787, 5.405, 13.245], [-1.786, 5.31, 13.243], [-1.096, 13.411, 15.914], [-1.777, 10.807, 15.693], [1.13, 11.794, 15.917], [-3.276, 14.687, 15.686], [-0.347, 15.89, 15.887], [-4.578, 18.784, 15.906], [-5.366, 16.201, 16.196], [-2.568, 17.21, 15.899], [-6.802, 20.1, 15.885], [-3.873, 21.303, 15.686], [0.384, 13.866, 17.86], [-0.341, 11.352, 17.861], [-1.05, 8.842, 17.883], [-1.78, 15.285, 17.9], [-2.5, 12.786, 17.879], [-3.236, 19.265, 17.928], [-3.9, 16.734, 17.928], [-4.644, 14.2, 17.913], [-5.359, 20.711, 17.904], [-6.086, 18.205, 17.914], [-1.055, 13.332, 20.05], [-1.773, 10.818, 20.05], [1.1, 11.896, 20.05], [-3.21, 14.769, 20.05], [-0.336, 15.847, 20.05], [-4.647, 18.72, 20.05], [-5.365, 16.206, 20.05], [-2.492, 17.284, 20.05], [-6.802, 20.157, 20.05], [-3.928, 21.235, 20.05], [0.382, 13.871, 22.154], [-0.336, 11.357, 22.154], [-1.055, 8.842, 22.154], [-1.773, 15.308, 22.154], [-2.492, 12.794, 22.154], [-3.21, 19.259, 22.154], [-3.928, 16.745, 22.154], [-4.647, 14.23, 22.154], [-5.365, 20.696, 22.154], [-6.084, 18.182, 22.154]]}, "structure_relaxed_by_DFT": {"cell_angstrom": [[3.592, 3.592, 0.0], [-7.184, 10.776, 0.0], [0.0, 0.0, 27.654]], "elements": ["Cl", "Cl", "Cl", "Cl", "Cl", "Li", "Li", "Li", "Li", "Li", "Cl", "Cl", "Cl", "Cl", "Cl", "Li", "Li", "Li", "Li", "Li", "Cl", "Cl", "Cl", "Cl", "Cl", "Li", "Li", "Li", "Li", "Li", "Cl", "Cl", "Cl", "Cl", "Cl", "Li", "Li", "Li", "Li", "Li", "V", "V", "V", "V", "V", "V", "V", "V", "V", "V", "V", "V", "V", "V", "V", "V", "V", "V", "V", "V", "V", "V", "V", "V", "V", "V", "V", "V", "V", "V", "V", "V", "V", "V", "V", "V", "V", "V", "V", "V"], "positions_angstrom": [[-1.797, 8.977, 5.5], [-5.389, 8.977, 5.5], [-5.389, 12.569, 5.5], [1.795, 5.385, 5.5], [-1.797, 5.385, 5.5], [-3.594, 7.181, 5.667], [-3.594, 10.773, 5.667], [-3.594, 14.365, 5.667], [-0.002, 3.589, 5.667], [-0.002, 7.181, 5.667], [-3.592, 7.184, 8.105], [-3.592, 10.776, 8.105], [0.0, 0.0, 8.105], [0.0, 3.592, 8.105], [0.0, 7.184, 8.105], [-1.796, 8.98, 8.105], [-5.388, 8.98, 8.105], [1.796, 1.796, 8.105], [1.796, 5.388, 8.105], [-1.796, 5.388, 8.105], [-1.848, 9.032, 10.78], [-5.33, 8.938, 10.78], [1.886, 1.757, 10.634], [1.798, 5.392, 10.566], [-1.879, 5.435, 10.634], [-3.589, 7.182, 10.565], [-3.588, 10.788, 10.563], [-0.008, 0.054, 10.616], [0.002, 3.596, 10.596], [0.014, 7.138, 10.615], [-3.628, 7.211, 13.729], [-3.532, 10.78, 13.732], [3.649, 3.672, 13.066], [0.005, 3.599, 12.973], [-0.046, 7.12, 13.067], [-1.611, 8.884, 13.307], [-5.549, 9.105, 13.305], [1.724, 1.927, 13.249], [1.798, 5.391, 13.255], [-1.714, 5.27, 13.25], [-1.09, 13.401, 16.025], [-1.78, 10.807, 15.767], [1.116, 11.797, 16.033], [-3.312, 14.728, 15.793], [-0.35, 15.901, 15.895], [-4.666, 18.767, 16.045], [-5.374, 16.192, 16.188], [-2.491, 17.207, 16.044], [-6.806, 20.071, 15.896], [-3.843, 21.245, 15.788], [0.393, 13.853, 17.88], [-0.365, 11.348, 17.881], [-1.05, 8.834, 17.894], [-1.781, 15.268, 17.896], [-2.514, 12.774, 17.894], [-3.229, 19.258, 17.963], [-3.925, 16.719, 17.963], [-4.647, 14.196, 17.925], [-5.374, 20.708, 17.895], [-6.1, 18.188, 17.926], [-1.063, 13.319, 19.973], [-1.781, 10.805, 19.973], [1.093, 11.882, 19.973], [-3.218, 14.756, 19.973], [-0.344, 15.834, 19.973], [-4.655, 18.707, 19.973], [-5.373, 16.193, 19.973], [-2.499, 17.27, 19.973], [-6.81, 20.144, 19.973], [-3.936, 21.222, 19.973], [0.374, 13.858, 22.077], [-0.344, 11.344, 22.077], [-1.063, 8.829, 22.077], [-1.781, 15.295, 22.077], [-2.5, 12.78, 22.077], [-3.218, 19.246, 22.077], [-3.936, 16.732, 22.077], [-4.655, 14.217, 22.077], [-5.373, 20.683, 22.077], [-6.091, 18.168, 22.077]]}, "notes_on_the_results": {"warnings": ["The ceramic's top, from which the height is taken, is at its highest Cl, and 0.49 Å above the bare face's. Of the atoms in its outer 1 Å, 2 of 5 Cl have risen by 0.49 Å, 5 of 5 Li have risen by 0.18 to 0.23 Å and 3 of 5 Cl have sunk by 0.17 to 0.27 Å."]}, "run_times": ["search of a film's placings with PET-MAD (80 atoms): 63 s on 16 vCPUs (AMD EPYC).", "r²SCAN+rVV10 relaxation of a slab, 5 runs (40 to 80 atoms): 28 to 265 s each on 16 vCPUs (AMD EPYC).", "r²SCAN+rVV10 levels of a slab (80 atoms): 34 s on 16 vCPUs (AMD EPYC)."]}